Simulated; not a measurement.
{"formula": "EuCl3", "space_group": "P2_1/m", "property": "electric field gradients and quadrupole couplings", "method": {"name": "r²SCAN+rVV10", "program": "dft", "known_error": "In our tests on 74 crystals, none a known magnet or with a U, 83 quadrupole couplings lay typically 10% from the measured ones, but small ones can be far off, and in four salts with nearly degenerate d orbitals Fe's Mössbauer splittings were mostly 1.6 to 3 times too large."}, "notes": ["The gradients are for atoms at rest. Vzz is the tensor's principal value of largest size. A coupling is the size of eQVzz/h, for the isotope's tabulated quadrupole moment Q (Stone, IAEA, INDC(NDS)-0833, 2021). A site's number counts its element's sites in the structure's order.", "Spin–orbit coupling is left out, which can move the gradients at and beside Eu. In our tests it moved some heavy elements' by next to nothing, and Bi's in Bi₂Se₃ by over half.", "The gradients are those of the magnetic state, whose order, uneven filling of the orbitals or slight distortion can give a site a gradient or an asymmetry that the structure's symmetry forbids. Where it makes a site's atoms differ, the largest is given. An NQR line leaves out the hyperfine field of that order, which would split it.", "The remaining notes are on the crystal's structure and ground state.", "r²SCAN puts Eu's filled 4f levels too high, which narrows the gap of a compound of divalent Eu or closes it, and its volume can be 5% too small. It also binds trivalent Eu too weakly, by about 0.6 eV for each Eu atom beyond its usual error, in our test against measurement.", "Beside the open 4f shell of trivalent Ce, Eu or Yb, the gap in r²SCAN+rVV10 usually opens at the 4f levels, and was 4 to 8 times too narrow in our tests on five oxides.", "r²SCAN+rVV10 can choose the wrong magnetic order, or give one to a crystal that really has none."], "caution": "Some of these results are doubtful; see the notes after them.", "values": {"sites": {"Eu": {"Vzz_1e21_V_per_m2": null}, "Cl1": {"Vzz_1e21_V_per_m2": -3.37, "asymmetry": 0.72, "Vzz_axis": "at 74° to its shortest bond (to Eu)", "isotope": "35Cl", "quadrupole_coupling_size_MHz": 6.65, "highest_NQR_line_MHz": 3.61}, "Cl2": {"Vzz_1e21_V_per_m2": -4.64, "asymmetry": 0.8, "Vzz_axis": "along c", "isotope": "35Cl", "quadrupole_coupling_size_MHz": 9.16, "highest_NQR_line_MHz": 5.05}, "Cl3": {"Vzz_1e21_V_per_m2": -3.02, "asymmetry": 0.41, "Vzz_axis": "at 67° to its shortest bond (to Eu)", "isotope": "35Cl", "quadrupole_coupling_size_MHz": 5.97, "highest_NQR_line_MHz": 3.07}}}, "structure": {"cell": {"a": 7.279, "b": 4.193, "c": 7.412, "beta": 119.69}, "sites": [["Eu", "2e", 0.1658, 0.25, 0.3297], ["Cl", "2e", 0.1155, 0.25, 0.9136], ["Cl", "2e", 0.579, 0.25, 0.6988], ["Cl", "2e", 0.8055, 0.25, 0.3939]], "relaxed_in": "r²SCAN+rVV10", "starting_structure": "a calculated one from the Materials Project"}, "ground_state": {"method": "r²SCAN+rVV10", "program": "dft", "energy_above_hull_meV_per_atom": 31, "magnetic_order": "ferromagnetic"}, "notes_on_the_results": {"notes": ["In 10²¹ V/m², Vzz comes out as −5.01 (asymmetry 0.15) at Eu. That isn't given as a value, since the f shell isn't half full, and this calculation can't be relied on for which of its orbitals are filled.", "By Löwdin's projections, Cl1's p orbital along the axis of Vzz holds 1.83 electrons, and the two across it 1.78 each on average; Cl2's p orbital along the axis of Vzz holds 1.85 electrons, and the two across it 1.77 each on average; Cl3's p orbital along the axis of Vzz holds 1.81 electrons, and the two across it 1.76 each on average. These counts move charge from anions to cations, so they compare only between sites with like neighbours, and to about 0.03 electron. In our tests an imbalance of under 0.2 electron followed the gradient poorly.", "Where the asymmetry is near 1, Vzz's sign and axis say little.", "The remaining notes are on the crystal's structure and ground state.", "Its Eu has a moment of about 6 μB, which marks it as trivalent, or nearly so. The real trivalent ion has no moment in its ground state, since its orbital moment, which is left out here, cancels its spin. r²SCAN+rVV10 also puts its one empty majority-spin 4f level at or just above the Fermi level, which closes any real gap or makes it far too narrow."]}, "run_times": {"this_property": ["r²SCAN+rVV10 single point with electric field gradients (8 atoms, 480 k-points, spin-polarised): 48 s on 16 vCPUs (AMD EPYC).", "r²SCAN+rVV10 single point (8 atoms, 480 k-points, spin-polarised): 58 s on 16 vCPUs (AMD EPYC).", "Together these used 28 vCPU-minutes."]}}